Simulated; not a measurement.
{"formula": "Ra2NpS6", "space_group": "P4_2/nmc", "property": "electric field gradients and quadrupole couplings", "method": {"name": "r²SCAN+rVV10", "program": "dft", "known_error": "In our tests on 74 crystals, none a known magnet or with a U, 83 quadrupole couplings lay typically 10% from the measured ones, but small ones can be far off, and in four salts with nearly degenerate d orbitals Fe's Mössbauer splittings were mostly 1.6 to 3 times too large."}, "notes": ["The gradients are for atoms at rest. Vzz is the tensor's principal value of largest size. A coupling is the size of eQVzz/h, for the isotope's tabulated quadrupole moment Q (Stone, IAEA, INDC(NDS)-0833, 2021). A site's number counts its element's sites in the structure's order.", "Spin–orbit coupling is left out, which can move the gradients at and beside Np. In our tests it moved some heavy elements' by next to nothing, and Bi's in Bi₂Se₃ by over half.", "We haven't compared a gradient at Ra with measurement, so the known error doesn't cover it.", "The gradients are those of the magnetic state, whose order, uneven filling of the orbitals or slight distortion can give a site a gradient or an asymmetry that the structure's symmetry forbids. Where it makes a site's atoms differ, the largest is given. An NQR line leaves out the hyperfine field of that order, which would split it.", "The remaining notes are on the crystal's structure and ground state.", "Nearly all the compounds of Ra from which the hull is built are copies of like elements' compounds, so a missing competing phase is likelier than usual.", "A partly filled 5f shell has several states in r²SCAN, and a calculation can end in one that is up to 0.1 eV per atom above the lowest, with another gap and another ranking of the magnetic orders.", "The ground state's moments on neptunium are the spins alone, without the orbital moments that spin–orbit coupling brings. The real moments on neptunium, and their order, may be quite different, or they may vanish.", "r²SCAN puts the filled 5f levels of neptunium too high and the empty ones too low, so the real gap may be much wider than r²SCAN's.", "r²SCAN+rVV10 can choose the wrong magnetic order, or give one to a crystal that really has none."], "caution": "Some of these results are doubtful; see the notes after them.", "structure": {"origin_choice": 2, "cell": {"a": 5.516, "c": 15.966}, "sites": [["Ra", "4c", 0.75, 0.25, 0.1163], ["Np", "2a", 0.75, 0.25, 0.75], ["S", "4d", 0.25, 0.25, 0.2298], ["S", "8g", 0.25, 0.5623, 0.4139]], "relaxed_in": "r²SCAN+rVV10", "starting_structure": "a guess, made by putting other elements into another crystal's structure, with its cell estimated from like compounds, by learned potentials and a fit to DFT's volumes"}, "values": {"sites": {"Ra": {"Vzz_1e21_V_per_m2": 15.4, "asymmetry": 0.28}, "Np": {"Vzz_1e21_V_per_m2": null}, "S1": {"Vzz_1e21_V_per_m2": -2.68, "asymmetry": 0.33, "Vzz_axis": "along c", "isotope": "33S", "quadrupole_coupling_size_MHz": 4.5, "highest_NQR_line_MHz": 2.29}, "S2": {"Vzz_1e21_V_per_m2": 25.2, "asymmetry": 0.23, "Vzz_axis": "towards a neighbouring S", "isotope": "33S", "quadrupole_coupling_size_MHz": 42.4, "highest_NQR_line_MHz": 21.4}}}, "ground_state": {"method": "r²SCAN+rVV10", "program": "dft", "energy_above_hull_meV_per_atom": 4, "magnetic_order": "ferromagnetic", "kind_of_order_is_decided_in_this_method": false}, "notes_on_the_results": {"notes": ["In 10²¹ V/m², Vzz comes out as +6.88 (asymmetry 0.97) at Np. That isn't given as a value, since the f shell may be partly filled, and this calculation can't be relied on for which of its orbitals are filled.", "By Löwdin's projections, S1's p orbital along the axis of Vzz holds 1.62 electrons, and the two across it 1.52 each on average; S2's p orbital along the axis of Vzz holds 1.05 electrons, and the two across it 1.67 each on average. These counts move charge from anions to cations, so they compare only between sites with like neighbours, and to about 0.03 electron. In our tests such counts followed large changes of a gradient, but not always those of about 10%.", "Where the asymmetry is near 1, Vzz's sign and axis say little.", "The remaining notes are on the crystal's structure and ground state.", "The magnetic order is undecided, since the lowest states are too close to rank with confidence."]}, "run_times": {"this_property": ["r²SCAN+rVV10 single point with electric field gradients (18 atoms, 100 k-points, spin-polarised): 81 s on 16 vCPUs (Intel Xeon).", "r²SCAN+rVV10 single point (18 atoms, 100 k-points, spin-polarised): 80 s on 16 vCPUs (Intel Xeon).", "Together these used 43 vCPU-minutes."]}}